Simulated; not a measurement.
{"formula": "As2Te3", "space_group": "C2/m", "property": "point defect", "of": {"defect": "Te on As's site", "site": ["As", "4i", 0.1179, 0, 0.4386]}, "method": {"name": "HSE06 supercell at one k-point, with the atoms relaxed from where r²SCAN+rVV10 left them after a search in PBEsol, and corrected for its size, with r²SCAN+rVV10's changes of energy in a larger supercell of 100 atoms", "program": "VASP 6.6.1, with our DFT code for the band gap and the permittivities, and pydefect 0.10.1 for the correction", "known_error": "This sort of defect wasn't checked systematically, but donors' levels deeper than 0.1 eV were 0.3 eV from measured ones on average, and anion vacancies' 0.5 eV; those tests had no larger supercell and no relaxation in the hybrid."}, "notes": ["Only the nearest neighbours are listed, so longer bonds may be left out. An element's sites are numbered in the order in which the structure lists them.", "The remaining notes are on the crystal's structure and ground state.", "Without spin–orbit coupling, a narrow gap in r²SCAN+rVV10 of a compound of Sb, Te, Hg or Tl can be too wide as well as too narrow.", "With spin–orbit coupling a gap in r²SCAN+rVV10 is usually too narrow, so it needn't be nearer the real one than the gap without."], "caution": "Some of these results are doubtful; see the notes after them.", "structure": {"cell": {"a": 14.624, "b": 4.022, "c": 9.994, "beta": 94.77}, "sites": [["As", "4i", 0.1179, 0, 0.4386], ["As", "4i", 0.295, 0, 0.8586], ["Te", "4i", 0.1284, 0, 0.9681], ["Te", "4i", 0.2787, 0, 0.336], ["Te", "4i", 0.465, 0, 0.712]], "relaxed_in": "r²SCAN+rVV10", "starting_structure": "a measured one from the Crystallography Open Database"}, "values": {"host_band_gap_eV": 0.74, "stable_charges": [1, 0, -1], "transition_levels": [{"charges": "+1/0", "above_valence_band_eV": null, "below_conduction_band_eV": null}, {"charges": "0/-1", "above_valence_band_eV": null, "below_conduction_band_eV": null}]}, "ground_state": {"method": "r²SCAN+rVV10", "program": "our DFT code", "energy_above_hull_meV_per_atom": 0, "magnetic_order": "none"}, "notes_on_the_results": {"notes": ["Charges from +1 to −1 were calculated, in a supercell of 50 atoms whose images lie 10.0 Å apart. There, at one mean-value k-point, away from Γ, VASP relaxed 27 defect structures with PBEsol, and then, with r²SCAN+rVV10, the best at each charge that the defect held. A relaxation stops, often at its first step in the second functional, once it is predicted to gain under 4 meV more in the first or 8 meV in the second, and that gain is counted. One that runs out of steps may have up to 50 meV left. The size correction (after Kumagai and Oba) uses a static permittivity of 21 to 137 by axis. Each of two sites of As had its own search through the charges. The numbers here are for the site As1, on which the defect costs least in r²SCAN+rVV10, to within 0.05 eV, at a charge of −1.", "VASP then relaxed the perfect cell and three of the defect's structures in HSE06, on the same lattice but without dispersion forces. The perfect cell's atoms moved by up to 0.05 Å, which gained 0.10 eV, and the defect's structures were given the same moves beforehand. The valence-band top is the perfect cell's highest level, moved by r²SCAN's step from its k-point to the true top. The gap of 0.74 eV is HSE06's by our DFT code on r²SCAN's structure, less the 0.02 eV by which relaxing narrowed it at the cell's k-point. These values leave out spin–orbit coupling, which narrows the ground state's gap by 0.14 eV.", "A carrier is widely spread in the hybrid. In so small a cell its exchange with itself and the size correction then make its level too deep, so that isn't settled.", "With r²SCAN+rVV10, VASP also relaxed the states that are stable or nearly so in a larger supercell, of 100 atoms whose images lie 14.6 Å apart, and corrected them likewise. That changed their energies by −0.05 eV at +1, +0.08 eV at 0 and +0.39 eV at −1. HSE06 wasn't run in that cell, and its energies at those charges are given the same changes. A still larger cell might move a level by up to as much again, either way.", "As the Fermi level rises through the gap, the defect's charge goes from +1 to 0, then −1. (+1/0) isn't settled, and came out 0.72 eV above the valence-band top and 0.02 eV below the conduction-band bottom. (0/−1) isn't settled, and came out 0.74 eV above the valence-band top and 0.00 eV below the conduction-band bottom.", "Counting from the valence-band top, the study from r²SCAN+rVV10's energies, in HSE06's gap of 0.76 eV on r²SCAN's structure, has (+1/−1) at 0.74 eV.", "At a charge of +1, it has 3 Te at 2.74 to 2.85 Å, where As had 3 Te at 2.62 to 2.72 Å. At a charge of 0, with one unpaired electron and 49% of the atoms' spin on three Te, it has 3 Te at 2.69 to 2.93 Å, where As had 3 Te at 2.62 to 2.72 Å, and lies 0.4 Å off the site. At a charge of −1, it has 3 Te at 2.73 to 3.28 Å and 1 As at 3.14 Å, where As had 4 Te at 2.62 to 3.33 Å, and lies 0.9 Å off the site.", "The defect's own relaxation in HSE06 gained 0.02 eV at +1, 0.02 eV at 0 and 0.03 eV at −1. At a charge of 0 a carrier has a wide orbital, which in so small a cell gains up to 0.09 eV too much by exchange with itself, so it may be bound that much less.", "The levels on the other site are only for information, and are from r²SCAN+rVV10's energies in the first supercell, counted from HSE06's valence-band top. On As2 it costs 0.02 eV less in mid-gap, and has (+1/−1) at 0.66 eV."]}, "run_times": {"this_property": ["Our DFT code, r²SCAN single point, 2 runs (10 atoms): 6 s (40 k-points) and 16 s (120 k-points) on 4 vCPUs.", "Our DFT code, r²SCAN single point with band energies, 2 runs (10 atoms, 96 k-points): 3 s (bands at 26 k-points) and 3 s (bands at 141 k-points) on one H100 GPU.", "Our DFT code, r²SCAN single point with band energies, 2 runs (10 atoms, 96 k-points): 7 s (bands at 86 k-points) and 7 s (bands at 70 k-points) on 16 vCPUs (AMD EPYC).", "Our DFT code, r²SCAN single point with band energies (10 atoms, 81 k-points, bands at 4 k-points): 10 s on 4 vCPUs (Intel Xeon 6975P-C).", "Our DFT code, HSE06 single point with band energies (10 atoms, 60 k-points, bands at 12 k-points): 4.5 min on 16 vCPUs (AMD EPYC).", "Our DFT code, r²SCAN DFPT Γ-point phonons, permittivity and Born charges with their ground state (10 atoms, 120 k-points, 1,120-point k-mesh for the density and further k-points of its own for the field's response): 12 s on one H100 GPU.", "pydefect, finite-size charge corrections, 28 runs: 2 to 5 s each on 4 vCPUs, summing to 82 s.", "Its runs, timed or not, include those on the perfect crystal, and the semilocal search for the defect's structures."]}}